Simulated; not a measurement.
{"formula": "CuF", "space_group": "I4_1/amd", "property": "orbital make-up of the electronic states", "method": {"name": "r²SCAN, with Löwdin's projections of the states", "program": "our DFT code", "known_error": "In our tests on 61 crystals, our DFT code and VASP agreed within 0.05 eV on a centre and 1 point on a share nine times in ten, but another choice of orbitals often changes a share by 10 to 60% of itself, and typically moves a centre by 0.1 eV, or by 0.3 for an early metal's d and 0.7 for a metal's p."}, "notes": ["Our DFT code projects the states on free atoms' orbitals, made orthogonal by Löwdin's method, and our own script averages over energy, so counts and shares are approximate.", "A shell's centre is the mean energy of the middle 80% of its filled states, over all its element's atoms, and its marks are the means around their 10% and 90% points. Its count includes its share of the bonds, so a formally empty shell has one too.", "What a shell has below the lowest energy that is counted, as in the 2s bands of N, O and F, is left out, so its count can be short.", "Energies are from the valence-band top, and states are counted down to −12 eV. A shell may have gaps between its marks, so its centre is a mean and needn't be a level. Weight in a distant band can pull a mark far out, and the centre too.", "The shares of the highest filled and the lowest empty state are means over any states that are degenerate with them. Those within 0.3 eV can differ, since a flatter band nearby can outweigh that state.", "The remaining notes are on the crystal's structure and ground state.", "r²SCAN puts Cu's and Ag's filled d levels too high, so such a compound's gap is typically 1 to 2 eV too narrow, and can close."], "caution": "Some of these results are doubtful; see the notes after them.", "values": {"filled_shells": {"Cu 3d": {"electrons_per_atom": 9.6, "centre_eV": -1.73, "lower_mark_eV": -3.8, "upper_mark_eV": -0.8}, "F 2p": {"electrons_per_atom": 5.7, "centre_eV": -5.78, "lower_mark_eV": -7.0, "upper_mark_eV": -3.2}}, "shares_within_0.3_eV_of_the_valence_band_top_percent": {"Cu 3d": 80, "F 2p": 15, "the rest": 6}, "shares_within_0.3_eV_of_the_conduction_band_bottom_percent": {"Cu 3d": 41, "F 2p": 16, "the rest": 42}, "shares_of_the_highest_filled_state_percent": {"Cu 3d": 79, "F 2p": 15, "the rest": 5}, "shares_of_the_lowest_empty_state_percent": {"Cu 3d": 46, "F 2p": 15, "the rest": 40}}, "structure": {"origin_choice": 2, "cell": {"a": 5.41, "c": 7.54}, "sites": [["Cu", "8c", 0, 0, 0], ["F", "8e", 0, 0.25, 0.1669]], "relaxed_in": "r²SCAN", "starting_structure": "a calculated one from the Open Quantum Materials Database"}, "ground_state": {"method": "r²SCAN", "program": "our DFT code", "energy_above_hull_meV_per_atom": 244, "magnetic_order": "none"}, "notes_on_the_results": {"notes": ["The rest of the states lies in shells that aren't named, such as most elements' outer s, or in no orbital, as between the atoms. At the conduction-band bottom it is so large that the named shells are a poor description. Most metals' empty p shells aren't projected on, so their neighbours' counts and shares take in part of that weight."]}, "run_times": {"this_property": ["Our DFT code, r²SCAN single point with density of states (8 atoms, 7×7×7 k-mesh, 15×15×15 k-mesh for the density of states): 21 s on 16 vCPUs (Intel Xeon)."]}}